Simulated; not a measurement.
{"formula": "Tl2TiI2Cl4", "space_group": "I4/mmm", "property": "spin–orbit splittings at the band edges", "method": {"name": "r²SCAN with spin–orbit coupling", "program": "dft", "known_error": "In our tests on 11 semiconductors with no atom heavier than tellurium, r²SCAN's split-off energies were typically 5% under the measured ones (in Carrier and Wei, arXiv:cond-mat/0403409), while its gaps are usually too narrow, and its spin splittings have had only one test against measurement (Sakano et al., arXiv:1205.3005)."}, "notes": ["The bands, and so the gap, were made self-consistent with spin–orbit coupling, with no atom moved.", "The crystal has an inversion, which with time reversal keeps every level twofold, so no band's spins are split.", "Coordinates of k are in the reciprocal axes of the conventional cell.", "The remaining notes are on the crystal's structure and ground state.", "The gap of a halide in r²SCAN+rVV10 is typically 25 to 35% too narrow, by our tests."], "structure": {"cell": {"a": 7.063, "c": 10.739}, "sites": [["Tl", "4d", 0, 0.5, 0.25], ["Ti", "2a", 0, 0, 0], ["I", "4e", 0, 0, 0.2598], ["Cl", "8h", 0.2322, 0.2322, 0]], "relaxed_in": "r²SCAN+rVV10", "starting_structure": "a calculated one from the Alexandria database"}, "values": {"r²SCAN_gap_without_the_coupling_eV": 1.23, "r²SCAN_gap_with_the_coupling_eV": 1.2, "valence_top_at": "zone-boundary point k = (0.5, 0.5, 0)", "conduction_bottom_at": "Γ", "valence_spin_splitting_meV": 0, "valence_spin_splitting_coefficient_α_eV_Å": 0, "conduction_spin_splitting_meV": 0, "conduction_spin_splitting_coefficient_α_eV_Å": 0}, "ground_state": {"method": "r²SCAN+rVV10", "program": "dft", "energy_above_hull_meV_per_atom": 15, "magnetic_order": "none"}, "notes_on_the_results": {"notes": ["Without the coupling, the conduction edge at Γ has three levels within 114 meV. With it, the second pair of levels there lies 6.5 meV higher than the first, and the third 115 meV higher. The closest fit to one threefold level has a split-off energy of 9.1 meV. That doesn't count as a value, since unrelated levels can fit so small an energy by chance.", "Without the coupling, the valence edge isn't a threefold level that lies clear of the other bands, so it gets no split-off energy."]}, "run_times": {"this_property": ["r²SCAN single point, 2 runs (9 atoms): 4 s (75 k-points) and 5 s (144 k-points) on 4 vCPUs (AMD EPYC).", "r²SCAN single point with band energies, 2 runs (9 atoms, 75 k-points): 6 s (bands at 42 k-points) and 6 s (bands at 17 k-points) on 4 vCPUs (AMD EPYC).", "r²SCAN+SOC single point with band energies (9 atoms, 75 k-points, with a search for the band edges over many further k-points): 8 s on 16 vCPUs (AMD EPYC).", "Together these used 3.5 vCPU-minutes."]}}